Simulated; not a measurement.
{"formula": "Ac2SiBr2", "space_group": "P-3m1", "property": "spin–orbit splittings at the band edges", "method": {"name": "r²SCAN with spin–orbit coupling", "program": "dft", "known_error": "In our tests on 11 semiconductors with no atom heavier than tellurium, r²SCAN's split-off energies were typically 5% under the measured ones (in Carrier and Wei, arXiv:cond-mat/0403409), while its gaps are usually too narrow, and its spin splittings have had only one test against measurement (Sakano et al., arXiv:1205.3005)."}, "notes": ["The bands, and so the gap, were made self-consistent with spin–orbit coupling, with no atom moved.", "The crystal has an inversion, which with time reversal keeps every level twofold, so no band's spins are split."], "caution": "The crystal's structure or ground state is in some doubt; see the notes after the results.", "values": {"r²SCAN_gap_without_the_coupling_eV": 0.65, "r²SCAN_gap_with_the_coupling_eV": 0.58, "valence_top_at": "L", "conduction_bottom_at": "M", "valence_spin_splitting_meV": 0, "valence_spin_splitting_coefficient_α_eV_Å": 0, "conduction_spin_splitting_meV": 0, "conduction_spin_splitting_coefficient_α_eV_Å": 0}, "structure": {"cell": {"a": 4.62, "c": 9.758}, "sites": [["Ac", "2d", "1/3", "2/3", 0.1782], ["Si", "1a", 0, 0, 0], ["Br", "2d", "1/3", "2/3", 0.6403]], "relaxed_in": "r²SCAN+rVV10", "starting_structure": "a calculated one from the Alexandria database"}, "ground_state": {"method": "r²SCAN+rVV10", "program": "dft", "energy_above_hull_meV_per_atom": 0, "magnetic_order": "none"}, "notes_on_the_results": {"notes": ["Without the coupling, neither edge is a threefold level that lies clear of the other bands, so no split-off energy is given.", "The remaining notes are on the crystal's structure and ground state.", "The crystal's relaxation began in space group C2/m with 5 atoms in the primitive cell, and ended within 0.03 Å of the higher symmetry of space group P-3m1.", "At its size, the gap in r²SCAN+rVV10 is typically 20 to 40% too narrow, by our tests, and can be under half the real one."]}, "run_times": {"this_property": ["r²SCAN single point, 2 runs (5 atoms): 6 s (50 k-points) and 13 s (192 k-points) on 4 vCPUs (AMD EPYC).", "r²SCAN single point with band energies, 3 runs (5 atoms, 120 k-points): from 15 s (bands at 30 k-points) to 39 s (bands at 219 k-points) on 4 vCPUs, summing to 71 s.", "r²SCAN+SOC single point with band energies (5 atoms, 96 k-points, with a search for the band edges over many further k-points): 94 s on 16 vCPUs (AMD EPYC).", "Together these used 31 vCPU-minutes."]}}